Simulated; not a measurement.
{"formula": "Ni3V2O8", "space_group": "Cmce", "property": "relaxed structure and ground state", "method": {"name": "PBE+D3", "program": "dft", "in_general": "The crystal is relaxed with density functional theory in a plane-wave PAW code, using PBE+D3, with spin. That is PBE, a GGA functional, with the D3(BJ) correction for dispersion forces. DFT starts from a learned potential's guess (PET-MAD or PET-OMat) where that lies near the starting structure, and from the starting structure too where the guess goes far. A few collinear magnetic orders are tried wherever a moment survives, and the relaxation keeps the starting symmetry unless such an order lowers it. All this is at 0 K, for perfectly ordered crystals, without zero-point energy, spin–orbit coupling or a Hubbard U."}, "caution": "Some of these results are doubtful; see the notes after them.", "structure": {"cell": {"a": 5.879, "b": 11.407, "c": 8.192}, "sites": [["Ni", "4a", 0, 0, 0], ["Ni", "8e", 0.25, 0.1303, 0.25], ["V", "8f", 0, 0.125, 0.6179], ["O", "8f", 0, -0.0003, 0.2459], ["O", "8f", 0, 0.2473, 0.2325], ["O", "16g", 0.2383, 0.1187, 0.4968]], "relaxed_in": "PBE+D3", "starting_structure": "a measured one from the Crystallography Open Database", "before_relaxation": {"space_group": "Cmce", "cell": {"a": 5.933, "b": 11.385, "c": 8.239}, "sites": [["Ni", "4a", 0, 0, 0], ["Ni", "8e", 0.25, 0.131, 0.25], ["V", "8f", 0, 0.124, 0.62], ["O", "8f", 0, 0.001, 0.241], ["O", "8f", 0, 0.249, 0.233], ["O", "16g", 0.237, 0.121, 0.495]]}}, "values": {"volume_Å3_per_atom": 10.57, "density_g_per_cm3": 4.91, "formation_energy_eV_per_atom": -1.594, "band_gap_eV": 0.98, "least_direct_gap_eV": 1.02, "magnetic_order": "antiferromagnetic", "net_spin_moment_μB_per_formula_unit": 0.0, "largest_atomic_spin_moment_μB": 1.47}, "measured": ["Measured at an unlisted temperature: a = 5.933 Å, b = 11.385 Å and c = 8.239 Å (Isasi, Journal of Alloys and Compounds 322, 89, 2001; COD 1526438). The relaxed volume is 1.3% smaller. In the measured cell, the relaxed fractional coordinates put every atom within 0.05 Å of its measured place."], "notes_on_the_results": {"notes": ["Relaxed Ni₃V₂O₈: space group Cmce, 26 atoms in the primitive cell, 10.57 Å³ per atom, 4.91 g/cm³", "Neighbours: Ni1 has 6 O (2 at 2.01 and 4 at 2.05 Å) [NiO₆ octahedron, angles 83 to 97°]. Ni2 has 6 O (2 at 1.99, 2 at 2.03 and 2 at 2.09 Å) [NiO₆ octahedron, angles 87 to 96°]. V has 4 O (2 at 1.72, 1 at 1.73 and 1 at 1.81 Å) [VO₄ tetrahedron]. O1 has 1 V at 1.81 Å and 3 Ni (1 at 2.01 and 2 at 2.09 Å). O2 has 1 V at 1.73 Å and 2 Ni at 1.99 Å. O3 has 1 V at 1.72 Å and 2 Ni at 2.03 and 2.05 Å. The shortest Ni–Ni distance is 2.93 Å, Ni–V 3.33 Å and V–V 3.44 Å.", "Formation energy: −1.594 eV per atom, from ferromagnetic fcc Ni (space group Fm-3m), bcc V (space group Im-3m) and O₂ molecules.", "D3's coefficients for Ni aren't steady in this crystal. As its lengths go from 85% to 102%, their change moves D3's energy by 10.3 meV per atom, by the program s-dftd3. In our tests of HSE06+D3, crystals in which it moved by over 8 meV per atom typically came out 2% larger in volume than in r²SCAN+rVV10, and others 3% smaller. So this cell and its energy may be false.", "Magnetism: undecided, since the lowest states are too close to rank with confidence. One has a net moment of 2.0 μB per formula unit, and the results here are for another, which is antiferromagnetic, with no net moment. Spins are opposed in half of the Ni1–Ni2 pairs at 2.93 Å and in all of the Ni2–Ni2 pairs at 2.94 Å. The moments within atomic spheres, whose radii are about 0.4 of each atom's shortest bond and so grow with it, are Ni1 ±1.47; Ni2 ±1.46; V ±0.03; O1 ±0.04; O3 ±0.07 and 0.00 μB.", "This is the lowest state found from 19 collinear starts. On the structure relaxed from parallel spins, rougher runs with fewer k-points give the states these energies in meV per Ni, by the share of pairs that are opposed: half of Ni1–Ni2 at 2.93 Å, none of Ni2–Ni2 at 4.92 Å, none of Ni1–Ni1 at 5.05 Å and all of Ni2–Ni2 at 5.08 Å, −9.4; this order (half of Ni1–Ni2 at 2.93 Å, none of Ni2–Ni2 at 4.92 Å, all of Ni1–Ni1 at 5.05 Å and all of Ni2–Ni2 at 5.08 Å), −9.4; half of Ni1–Ni2 at 2.93 Å, none of Ni2–Ni2 at 4.92 Å, none of Ni1–Ni1 at 5.05 Å and none of Ni2–Ni2 at 5.08 Å, −7.7; all of Ni1–Ni2 at 2.93 Å, all of Ni2–Ni2 at 4.92 Å, none of Ni1–Ni1 at 5.05 Å and none of Ni2–Ni2 at 5.08 Å, −4.3; parallel, 0. With each relaxed and with the full k-points, this state lies 10.1 meV per Ni below parallel spins. The order that is lowest in the list ends 0.1 meV per Ni above this one. The list leaves out further states, from −7.6 up.", "Band gap (PBE+D3): 0.98 eV, indirect, from the zone-boundary point k = (0, 1, 0) to the zone-boundary point k = (0, 0, 0.5). The least direct gap is 1.02 eV, at the zone-boundary point k = (0, 0, 0.5). Here k is in the reciprocal axes of the conventional cell."], "on_the_method": {"caveats": ["D3's coefficients for Ni aren't steady in this crystal. As its lengths go from 85% to 102%, their change moves D3's energy by 10.3 meV per atom, by the program s-dftd3. In our tests of HSE06+D3, crystals in which it moved by over 8 meV per atom typically came out 2% larger in volume than in r²SCAN+rVV10, and others 3% smaller. So this cell and its energy may be false.", "D3's coefficients change steeply with this crystal's size, which may have given it a false cell, energy, modulus or magnetic order."]}}, "run_times": {"this_calculation": ["The learned potential PET-OMat, first guess at the structure, which DFT may not use (26 atoms): 10 s on 4 vCPUs (AMD EPYC).", "PBE+D3 single point, 12 runs (26 atoms): from 9 s (48 k-points, light settings) to 34 s (48 k-points, spin-polarised, light settings) on 4 vCPUs (AMD EPYC), summing to 4.3 min.", "PBE+D3 single point, 12 runs (spin-polarised): from 8 s (52 atoms, 24 k-points, light settings) to 29 s (26 atoms, 160 k-points) on 16 vCPUs, summing to 2.8 min.", "PBE+D3 relaxation, 3 runs (26 atoms, 72 k-points, spin-polarised): from 12 s to 29 s (both of those: 5 steps) on 16 vCPUs, summing to 58 s.", "PBE+D3 single point with band energies, 2 runs (26 atoms, 144 k-points, spin-polarised): 19 s (bands at 45 k-points) and 42 s (bands at 276 k-points) on 16 vCPUs (AMD EPYC).", "s-dftd3, D3 dispersion energies at several volumes (26 atoms): 2 s on 4 vCPUs (AMD EPYC).", "Together these used 94 vCPU-minutes."]}}